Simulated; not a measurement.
{"series": "Exchange of X in SiHX3 with HF, in the gas", "what_changes": "the ligand X", "about": "These values are gathered from the members' own records, and the series may have further members that aren't given here. A pair of members is compared in the methods that have both. The methods disagree on it if two put it in opposite orders, each by more than any stated margin, and it's otherwise too close to tell if one is within that margin. Signs are counted likewise. A percentage is null where the mean size is within the margin. Agreement between methods doesn't show that they're right.", "quantities": [{"quantity": "the reaction's enthalpy at 298 K, in kJ/mol", "methods_and_checks": ["Single points, in Gaussian bases, on PBE0-D3(BJ) structures, with shared vibrational and spin–orbit terms. CCSD(T) is in a triple-zeta basis, with MP2's correction to quadruple zeta. A member may never have been made. The check that follows covers only the members that are marked as within it. On 30 measured exchange enthalpies (nearly all the mean, per ligand, of replacing all of a centre's halides, methyls or hydrides with HF or water), ωB97M-V is off by a mean of 5 kJ/mol (11%), and passes the marks that were set beforehand."], "members": [{"member": "SiHMe3 (X = Me)", "note": "It's within the check.", "ωB97M-V": -146.1, "PBE0-D3(BJ)": -136.9, "r²SCAN-D4": -150.6, "ωB97M(2)": -146.2, "CCSD(T)": -146.4}, {"member": "SiHCl3 (X = Cl)", "note": "It's within the check.", "ωB97M-V": -49.2, "PBE0-D3(BJ)": -40.9, "r²SCAN-D4": -51.1, "ωB97M(2)": -49.9, "CCSD(T)": -51.6}, {"member": "SiH(NMe2)3 (X = NMe2, dimethylamido)", "ωB97M-V": -88.8, "PBE0-D3(BJ)": -84.0, "r²SCAN-D4": -94.1, "ωB97M(2)": -88.3, "CCSD(T)": -88.1}], "agreement": {"margin": 4.0, "all methods": {"on_each_member's_sign": {"agree": 3, "disagree": 0}, "on_each_pair's_order": {"agree": 3, "disagree": 0}}, "PBE0-D3(BJ) against ωB97M-V": {"on_each_member's_sign": {"agree": 3, "disagree": 0}, "on_each_pair's_order": {"agree": 3, "disagree": 0}, "mean_difference": 7.43, "mean_absolute_difference_as_percent_of_the_mean_size": 7.8, "mean_absolute_difference_in_changes_between_members_as_percent_of_their_mean_size": 4.5}, "r²SCAN-D4 against ωB97M-V": {"on_each_member's_sign": {"agree": 3, "disagree": 0}, "on_each_pair's_order": {"agree": 3, "disagree": 0}, "mean_difference": -3.9, "mean_absolute_difference_as_percent_of_the_mean_size": 4.1, "mean_absolute_difference_in_changes_between_members_as_percent_of_their_mean_size": 3.5}, "ωB97M(2) against ωB97M-V": {"on_each_member's_sign": {"agree": 3, "disagree": 0}, "on_each_pair's_order": {"agree": 3, "disagree": 0}, "mean_difference": -0.1, "mean_absolute_difference_as_percent_of_the_mean_size": 0.5, "mean_absolute_difference_in_changes_between_members_as_percent_of_their_mean_size": 1.2}, "CCSD(T) against ωB97M-V": {"on_each_member's_sign": {"agree": 3, "disagree": 0}, "on_each_pair's_order": {"agree": 3, "disagree": 0}, "mean_difference": -0.667, "mean_absolute_difference_as_percent_of_the_mean_size": 1.2, "mean_absolute_difference_in_changes_between_members_as_percent_of_their_mean_size": 3.2}}}, {"quantity": "the saddle point's enthalpy over the separate reactants at 298 K, in kJ/mol", "methods_and_checks": ["Single points, in Gaussian bases, on PBE0-D3(BJ) structures, with shared vibrational and spin–orbit terms. CCSD(T) is in a triple-zeta basis, with MP2's correction to quadruple zeta. A member may never have been made. The check that follows covers only the members that are marked as within it. A check on 9 measured activation energies (of β-hydride elimination from alkyls of B, Al and Ga, and of the decay of SiH4, Si2H6 and GeH4) missed its marks, as only 5 gave a saddle in PBE0. With ωB97M-V added for such saddles, 9 of the same cases give one, and ωB97M-V is off by a mean of 10 kJ/mol (6.3%), and most on Si2H6, whose saddle lies under its products. Its changes between like molecules are 83% off, and too few are clear for a verdict. Any complex of the two reactants isn't calculated here. Where a Lewis acid meets a base such as NH3 or H2O, the barrier from their complex can be higher by 100 kJ/mol or more."], "members": [{"member": "SiHMe3 (X = Me)", "ωB97M-V": 143.7, "PBE0-D3(BJ)": 139.7, "r²SCAN-D4": 128.8, "ωB97M(2)": 152.1, "CCSD(T)": 157.5}, {"member": "SiHCl3 (X = Cl)", "ωB97M-V": 105.8, "PBE0-D3(BJ)": 102.6, "r²SCAN-D4": 92.0, "ωB97M(2)": 114.8, "CCSD(T)": 119.0}, {"member": "SiH(NMe2)3 (X = NMe2, dimethylamido)", "ωB97M-V": 2.8, "PBE0-D3(BJ)": 2.0, "r²SCAN-D4": -6.4, "ωB97M(2)": 4.0, "CCSD(T)": 9.6}], "agreement": {"margin": 4.0, "all methods": {"on_each_member's_sign": {"agree": 2, "disagree": 1}, "on_each_pair's_order": {"agree": 3, "disagree": 0}}, "PBE0-D3(BJ) against ωB97M-V": {"on_each_member's_sign": {"agree": 2, "disagree": 0, "too_close_to_tell": 1}, "on_each_pair's_order": {"agree": 3, "disagree": 0}, "mean_difference": -2.67, "mean_absolute_difference_as_percent_of_the_mean_size": 3.2, "mean_absolute_difference_in_changes_between_members_as_percent_of_their_mean_size": 2.3}, "r²SCAN-D4 against ωB97M-V": {"on_each_member's_sign": {"agree": 2, "disagree": 0, "too_close_to_tell": 1}, "on_each_pair's_order": {"agree": 3, "disagree": 0}, "mean_difference": -12.6, "mean_absolute_difference_as_percent_of_the_mean_size": 15.0, "mean_absolute_difference_in_changes_between_members_as_percent_of_their_mean_size": 4.0}, "ωB97M(2) against ωB97M-V": {"on_each_member's_sign": {"agree": 2, "disagree": 0, "too_close_to_tell": 1}, "on_each_pair's_order": {"agree": 3, "disagree": 0}, "mean_difference": 6.2, "mean_absolute_difference_as_percent_of_the_mean_size": 7.4, "mean_absolute_difference_in_changes_between_members_as_percent_of_their_mean_size": 5.5}, "CCSD(T) against ωB97M-V": {"on_each_member's_sign": {"agree": 2, "disagree": 0, "too_close_to_tell": 1}, "on_each_pair's_order": {"agree": 3, "disagree": 0}, "mean_difference": 11.3, "mean_absolute_difference_as_percent_of_the_mean_size": 13.4, "mean_absolute_difference_in_changes_between_members_as_percent_of_their_mean_size": 5.0}}}]}